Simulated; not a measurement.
{"formula": "Cu5Ag3", "space_group": "P4/mmm", "property": "electric field gradients and quadrupole couplings", "method": {"name": "r²SCAN", "program": "dft", "known_error": "In our tests on 74 crystals, 83 quadrupole couplings of various elements lay typically 10% from the measured ones, and within 25% four times in five, though small ones can be far off."}, "notes": ["The gradients are for atoms at rest. Vzz is the tensor's principal value of largest size. A coupling is the size of eQVzz/h, for the isotope's tabulated quadrupole moment Q (Stone, IAEA, INDC(NDS)-0833, 2021). A site's number counts its element's sites in the structure's order."], "caution": "Some of these results are doubtful; see the notes after them.", "structure": {"cell": {"a": 2.814, "c": 13.792}, "sites": [["Cu", "1a", 0, 0, 0], ["Cu", "2g", 0, 0, 0.2113], ["Cu", "2h", 0.5, 0.5, 0.1058], ["Ag", "1b", 0, 0, 0.5], ["Ag", "2h", 0.5, 0.5, 0.344]], "relaxed_in": "r²SCAN", "starting_structure": "a calculated one from the Open Quantum Materials Database"}, "values": {"sites": {"Cu1": {"Vzz_1e21_V_per_m2": -0.21, "asymmetry": 0.0, "Vzz_axis": "along c", "isotope": "63Cu", "quadrupole_coupling_size_MHz": 1.12, "highest_NQR_line_MHz": 0.56}, "Cu2": {"Vzz_1e21_V_per_m2": -0.21, "asymmetry": 0.0, "Vzz_axis": "along c", "isotope": "63Cu", "quadrupole_coupling_size_MHz": 1.1, "highest_NQR_line_MHz": 0.55}, "Cu3": {"Vzz_1e21_V_per_m2": 0.28, "asymmetry": 0.0, "Vzz_axis": "along c", "isotope": "63Cu", "quadrupole_coupling_size_MHz": 1.51, "highest_NQR_line_MHz": 0.756}, "Ag1": {"Vzz_1e21_V_per_m2": -0.05, "asymmetry": 0.0}, "Ag2": {"Vzz_1e21_V_per_m2": -0.06, "asymmetry": 0.0}}}, "ground_state": {"method": "r²SCAN", "program": "dft", "energy_above_hull_meV_per_atom": 54, "magnetic_order": "none"}, "notes_on_the_results": {"notes": ["At Cu1, a coarser mesh of k-points changes the gradient by 15%.", "By Löwdin's projections, Cu1's d orbitals hold 9.81 electrons, and dxy + dx²−y² − (dxz + dyz)/2 − dz² is 0.00, with z along the axis of Vzz; Cu2's d orbitals hold 9.82 electrons, and dxy + dx²−y² − (dxz + dyz)/2 − dz² is 0.00, with z along the axis of Vzz; Cu3's d orbitals hold 9.81 electrons, and dxy + dx²−y² − (dxz + dyz)/2 − dz² is 0.00, with z along the axis of Vzz. These counts move charge from anions to cations, so they compare only between sites with like neighbours, and to about 0.03 electron. A positive imbalance makes Vzz more positive, but uneven p orbitals, which aren't counted, often outweigh it.", "At Ag1 and Ag2, a coarser mesh of k-points may change the gradient by up to a quarter, or by 0.04 × 10²¹ V/m² where it is small."]}, "run_times": {"this_property": ["r²SCAN single point with electric field gradients (8 atoms, 3,528 k-points): 21 s on 16 vCPUs (AMD EPYC).", "r²SCAN single point with electric field gradients (8 atoms, 1,734 k-points): 40 s on 4 vCPUs (AMD EPYC).", "r²SCAN single point (8 atoms, 784 k-points): 38 s on 4 vCPUs (AMD EPYC).", "Together these used 11 vCPU-minutes."]}}